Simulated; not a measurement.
{"formula": "HfPdCuAl", "space_group": "P-6m2", "property": "orbital make-up of the electronic states", "method": {"name": "r²SCAN, with Löwdin's projections of the states", "program": "our DFT code", "known_error": "In our tests on 61 crystals, our DFT code and VASP agreed within 0.05 eV on a centre and 1 point on a share nine times in ten, but another choice of orbitals often changes a share by 10 to 60% of itself, and typically moves a centre by 0.1 eV, or by 0.3 for an early metal's d and 0.7 for a metal's p."}, "notes": ["Our DFT code projects the states on free atoms' orbitals, made orthogonal by Löwdin's method, and our own script averages over energy, so counts and shares are approximate.", "A shell's centre is the mean energy of the middle 80% of its filled states, over all its element's atoms, and its marks are the means around their 10% and 90% points. Its count includes its share of the bonds, so a formally empty shell has one too.", "Energies are from the Fermi level, and states are counted down to −12 eV, or −17 for Hf 5d and Al 3p. A shell may have gaps between its marks, so its centre is a mean and needn't be a level. Weight in a distant band can pull a mark far out, and the centre too.", "Densities of states are of both spins, and are converged to about 5%, except beside narrow peaks and in dips. Those at the Fermi level are averaged over about 0.1 eV, so beside a steep edge they take in its tail.", "The rest of the states lies in shells that aren't named, such as most elements' outer s, or in no orbital, as between the atoms. Most metals' empty p shells aren't projected on, so their neighbours' counts and shares take in part of that weight.", "These states are calculated without spin–orbit coupling, which would split Hf 5d."], "values": {"filled_shells": {"Hf 5d": {"electrons_per_atom": 3.0, "centre_eV": -2.55, "lower_mark_eV": -5.8, "upper_mark_eV": -0.3}, "Pd 4d": {"electrons_per_atom": 9.2, "centre_eV": -4.04, "lower_mark_eV": -5.4, "upper_mark_eV": -2.4}, "Cu 3d": {"electrons_per_atom": 9.6, "centre_eV": -3.64, "lower_mark_eV": -4.7, "upper_mark_eV": -2.7}, "Al 3p": {"electrons_per_atom": 2.5, "centre_eV": -3.05, "lower_mark_eV": -6.2, "upper_mark_eV": -0.5}}, "states_at_the_fermi_level_per_eV_per_atom": 0.53, "mean_states_per_eV_per_atom_in_ranges_from_the_fermi_level": {"−1.5 to 0 eV": 0.53, "−0.3 to 0 eV": 0.48, "0 to 0.3 eV": 0.38, "0 to 1.5 eV": 0.31}, "shares_at_the_fermi_level_percent": {"Hf 5d": 51, "Al 3p": 20, "Pd 4d": 8, "Cu 3d": 8, "the rest": 13}, "states_at_the_fermi_level_per_eV_per_atom_of_its_element": {"Hf 5d": 1.08, "Pd 4d": 0.18, "Cu 3d": 0.17, "Al 3p": 0.43}}, "structure": {"cell": {"a": 4.228, "c": 8.251}, "sites": [["Hf", "1a", 0, 0, 0], ["Hf", "1d", "1/3", "2/3", 0.5], ["Pd", "2g", 0, 0, 0.3305], ["Cu", "2h", "1/3", "2/3", 0.1581], ["Al", "2i", "2/3", "1/3", 0.2309]], "relaxed_in": "r²SCAN", "starting_structure": "a calculated one from the Open Quantum Materials Database"}, "ground_state": {"method": "r²SCAN", "program": "our DFT code", "energy_above_hull_meV_per_atom": 22, "magnetic_order": "none"}, "notes_on_the_results": {"notes": ["Within 1.5 eV of the Fermi level the density of states, per eV and atom and averaged over about 0.1 eV, is highest (0.66) at −0.50 eV. Within 1.5 eV of the Fermi level it is lowest (0.22) at +1.15 eV."]}, "run_times": {"this_property": ["Our DFT code, r²SCAN single point with density of states (8 atoms, 500 k-points, 2,592-point k-mesh for the density of states): 49 s on 4 vCPUs (AMD EPYC)."]}}